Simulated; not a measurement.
{"series": "Ions by the loss of NH2 from Hf(NH2)2X2, in the gas", "what_changes": "the ligand X", "about": "These values are gathered from the members' own records, and the series may have further members that aren't given here. A pair of members is compared in the methods that have both. The methods disagree on it if two put it in opposite orders, each by more than any stated margin, and it's otherwise too close to tell if one is within that margin. Signs are counted likewise. A percentage is null where the mean size is within the margin. Agreement between methods doesn't show that they're right.", "quantities": [{"quantity": "the threshold at 0 K of dissociative attachment, with the electron on what is lost, in eV", "methods_and_checks": ["A threshold is the least energy that an electron has to bring for the parts at rest, with no barrier or resonance calculated, and a negative one means that the step gives out energy. Single points in PySCF, in a triple-zeta basis with diffuse functions (quadruple zeta for CCSD(T)), on ωB97X-D3(BJ) structures, with a shared spin–orbit shift and, unless the value is vertical, zero-point energy. A member may never have been made. Each ion has the lowest form that any start reached. Other isomers weren't searched for, and may lie lower. Thresholds of attachment aren't checked against measurements."], "members": [{"member": "e⁻ + HfCp2(NH2)2 → HfCp2(NH2) + NH2⁻ (X = Cp)", "ωB97M-V": 3.08, "PBE0-D3(BJ)": 3.03, "r²SCAN-D4": 2.99, "B2GP-PLYP-D3(BJ)": 3.11}, {"member": "e⁻ + HfCl2(NH2)2 → HfCl2(NH2) + NH2⁻ (X = Cl)", "ωB97M-V": 3.96, "PBE0-D3(BJ)": 3.95, "r²SCAN-D4": 3.9, "B2GP-PLYP-D3(BJ)": 3.98, "CCSD(T)": 3.86}, {"member": "e⁻ + Hf(NH2)2(NMe2)2 → Hf(NH2)(NMe2)2 + NH2⁻ (X = NMe2, dimethylamido)", "ωB97M-V": 3.98, "PBE0-D3(BJ)": 3.88, "r²SCAN-D4": 3.83, "B2GP-PLYP-D3(BJ)": 3.95}], "agreement": {"margin": 0.05, "all methods": {"on_each_member's_sign": {"agree": 3, "disagree": 0}, "on_each_pair's_order": {"agree": 2, "disagree": 0, "too_close_to_tell": 1}}, "PBE0-D3(BJ) against ωB97M-V": {"on_each_member's_sign": {"agree": 3, "disagree": 0}, "on_each_pair's_order": {"agree": 2, "disagree": 0, "too_close_to_tell": 1}, "mean_difference": -0.0533, "mean_absolute_difference_as_percent_of_the_mean_size": 1.5, "mean_absolute_difference_in_changes_between_members_as_percent_of_their_mean_size": 10.0}, "r²SCAN-D4 against ωB97M-V": {"on_each_member's_sign": {"agree": 3, "disagree": 0}, "on_each_pair's_order": {"agree": 2, "disagree": 0, "too_close_to_tell": 1}, "mean_difference": -0.1, "mean_absolute_difference_as_percent_of_the_mean_size": 2.7, "mean_absolute_difference_in_changes_between_members_as_percent_of_their_mean_size": 10.0}, "B2GP-PLYP-D3(BJ) against ωB97M-V": {"on_each_member's_sign": {"agree": 3, "disagree": 0}, "on_each_pair's_order": {"agree": 2, "disagree": 0, "too_close_to_tell": 1}, "mean_difference": 0.00667, "mean_absolute_difference_as_percent_of_the_mean_size": 0.7, "mean_absolute_difference_in_changes_between_members_as_percent_of_their_mean_size": 6.7}}}, {"quantity": "the threshold at 0 K of dissociative ionisation, in eV", "methods_and_checks": ["A threshold is the least energy that an electron has to bring for the parts at rest, with no barrier or resonance calculated, and a negative one means that the step gives out energy. Single points in PySCF, in a triple-zeta basis with diffuse functions (quadruple zeta for CCSD(T)), on ωB97X-D3(BJ) structures, with a shared spin–orbit shift and, unless the value is vertical, zero-point energy. A member may never have been made. Each ion has the lowest form that any start reached. Other isomers weren't searched for, and may lie lower. The check that follows covers only the members that are marked as within it. On 16 measured thresholds of dissociative ionisation (of halomethanes, three hydrides and three carbonyls), ωB97M-V is off by a mean of 0.25 eV (2.1%), which passes the limit of 3% that was set beforehand, as do its trends."], "members": [{"member": "e⁻ + HfCp2(NH2)2 → HfCp2(NH2)⁺ + NH2 + 2 e⁻ (X = Cp)", "ωB97M-V": 9.02, "PBE0-D3(BJ)": 8.87, "r²SCAN-D4": 8.93, "B2GP-PLYP-D3(BJ)": 9.01}, {"member": "e⁻ + HfCl2(NH2)2 → HfCl2(NH2)⁺ + NH2 + 2 e⁻ (X = Cl)", "ωB97M-V": 11.72, "PBE0-D3(BJ)": 11.58, "r²SCAN-D4": 11.55, "B2GP-PLYP-D3(BJ)": 11.71, "CCSD(T)": 11.71}, {"member": "e⁻ + Hf(NH2)2(NMe2)2 → Hf(NH2)(NMe2)2⁺ + NH2 + 2 e⁻ (X = NMe2, dimethylamido)", "ωB97M-V": 10.06, "PBE0-D3(BJ)": 9.85, "r²SCAN-D4": 9.83, "B2GP-PLYP-D3(BJ)": 9.96}], "agreement": {"margin": 0.05, "all methods": {"on_each_member's_sign": {"agree": 3, "disagree": 0}, "on_each_pair's_order": {"agree": 3, "disagree": 0}}, "PBE0-D3(BJ) against ωB97M-V": {"on_each_member's_sign": {"agree": 3, "disagree": 0}, "on_each_pair's_order": {"agree": 3, "disagree": 0}, "mean_difference": -0.167, "mean_absolute_difference_as_percent_of_the_mean_size": 1.6, "mean_absolute_difference_in_changes_between_members_as_percent_of_their_mean_size": 2.6}, "r²SCAN-D4 against ωB97M-V": {"on_each_member's_sign": {"agree": 3, "disagree": 0}, "on_each_pair's_order": {"agree": 3, "disagree": 0}, "mean_difference": -0.163, "mean_absolute_difference_as_percent_of_the_mean_size": 1.6, "mean_absolute_difference_in_changes_between_members_as_percent_of_their_mean_size": 5.2}, "B2GP-PLYP-D3(BJ) against ωB97M-V": {"on_each_member's_sign": {"agree": 3, "disagree": 0}, "on_each_pair's_order": {"agree": 3, "disagree": 0}, "mean_difference": -0.04, "mean_absolute_difference_as_percent_of_the_mean_size": 0.4, "mean_absolute_difference_in_changes_between_members_as_percent_of_their_mean_size": 3.3}}}, {"quantity": "the threshold at 0 K of dissociative attachment, with the electron on what remains, in eV", "methods_and_checks": ["A threshold is the least energy that an electron has to bring for the parts at rest, with no barrier or resonance calculated, and a negative one means that the step gives out energy. Single points in PySCF, in a triple-zeta basis with diffuse functions (quadruple zeta for CCSD(T)), on ωB97X-D3(BJ) structures, with a shared spin–orbit shift and, unless the value is vertical, zero-point energy. A member may never have been made. Each ion has the lowest form that any start reached. Other isomers weren't searched for, and may lie lower. Thresholds of attachment aren't checked against measurements."], "members": [{"member": "e⁻ + HfCl2(NH2)2 → HfCl2(NH2)⁻ + NH2 (X = Cl)", "ωB97M-V": 3.69, "PBE0-D3(BJ)": 3.67, "r²SCAN-D4": 3.69, "B2GP-PLYP-D3(BJ)": 3.65, "CCSD(T)": 3.49}, {"member": "e⁻ + Hf(NH2)2(NMe2)2 → Hf(NH2)(NMe2)2⁻ + NH2 (X = NMe2, dimethylamido)", "ωB97M-V": 4.48, "PBE0-D3(BJ)": 4.32, "r²SCAN-D4": 4.3, "B2GP-PLYP-D3(BJ)": 4.34}], "agreement": {"margin": 0.05, "all methods": {"on_each_member's_sign": {"agree": 2, "disagree": 0}, "on_each_pair's_order": {"agree": 1, "disagree": 0}}, "PBE0-D3(BJ) against ωB97M-V": {"on_each_member's_sign": {"agree": 2, "disagree": 0}, "on_each_pair's_order": {"agree": 1, "disagree": 0}, "mean_difference": -0.09, "mean_absolute_difference_as_percent_of_the_mean_size": 2.2, "mean_absolute_difference_in_changes_between_members_as_percent_of_their_mean_size": 17.7}, "r²SCAN-D4 against ωB97M-V": {"on_each_member's_sign": {"agree": 2, "disagree": 0}, "on_each_pair's_order": {"agree": 1, "disagree": 0}, "mean_difference": -0.09, "mean_absolute_difference_as_percent_of_the_mean_size": 2.2, "mean_absolute_difference_in_changes_between_members_as_percent_of_their_mean_size": 22.8}, "B2GP-PLYP-D3(BJ) against ωB97M-V": {"on_each_member's_sign": {"agree": 2, "disagree": 0}, "on_each_pair's_order": {"agree": 1, "disagree": 0}, "mean_difference": -0.09, "mean_absolute_difference_as_percent_of_the_mean_size": 2.2, "mean_absolute_difference_in_changes_between_members_as_percent_of_their_mean_size": 12.7}}}]}